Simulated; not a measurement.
{"formula": "Mg3ZnO4", "space_group": "Pmmm", "property": "point defect", "of": {"defect": "interstitial O"}, "method": {"name": "r²SCAN supercell at one k-point, searched from several starting structures in PBEsol, corrected for its size, and set against HSE06's band edges", "program": "VASP 6.6.1, with our DFT code for the band edges and the permittivity, and pydefect 0.10.1 for the correction"}, "notes": ["Charges from +2 to −2 were calculated, in a supercell of 96 atoms whose images lie 10.3 Å apart. There, at one mean-value k-point, away from Γ, VASP relaxed 16 defect structures with PBEsol, and then, with r²SCAN, the best at each charge that the defect held. A relaxation stops, often at its first step in the second functional, once it is predicted to gain under 4 meV more in the first or 8 meV in the second, and that gain is counted. One that runs out of steps may have up to 50 meV left. The size correction (after Kumagai and Oba) uses a static permittivity of 11.9 to 13.0 by axis.", "O₂ is taken as no richer than at 1000 K and 1 bar, and all else is at 0 K.", "The remaining notes are on the crystal's structure and ground state.", "The gap in r²SCAN is typically 20 to 30% too narrow, by our tests."], "caution": "Some of these results are doubtful; see the notes after them.", "values": {"host_band_gap_eV": 4.88, "stable_charges": [0, -1, -2], "transition_levels": [{"charges": "0/-1", "above_valence_band_eV": 3.93, "below_conduction_band_eV": 0.95}, {"charges": "-1/-2", "above_valence_band_eV": 3.94, "below_conduction_band_eV": 0.94}], "formation_energy_with_fermi_level_at_valence_band_top_eV": {"+2": 4.33, "+1": 3.77, "0": 3.57, "-1": 7.49, "-2": 11.44}, "formation_energy_with_fermi_level_in_mid_gap_eV": 3.57, "growth_for_these_energies": {"favours_the_defect": "most", "chemical_potentials_from_elements_at_0_K_eV": {"O": -1.1}, "in_equilibrium_with": ["the phases into which the crystal would decompose, in its place", "O₂ gas at 1000 K and 1 bar"]}, "opposite_growth": {"chemical_potentials_from_elements_at_0_K_eV": {"O": -3.27}, "in_equilibrium_with": ["the phases into which the crystal would decompose, in its place", "elemental Zn", "solid ZnO from the Materials Project"], "adds_to_formation_energy_eV": 2.17}, "unpaired_electrons": {"0": 0, "-1": 1, "-2": 0}, "capture_of_a_carrier": {"charge_before": -1, "captures": "hole", "zero_phonon_line_eV": 3.93, "relaxation_energy_eV": 2.46, "mean_phonon_energy_meV": null, "huang_rhys_factor": null, "classical_barrier_to_nonradiative_capture_eV": null, "emission_peak_if_radiative_eV": 1.47, "emission_width_at_300_K_eV": 0.96}}, "structure": {"cell": {"a": 2.988, "b": 4.219, "c": 5.968}, "sites": [["Mg", "1a", 0, 0, 0], ["Mg", "2t", 0.5, 0.5, 0.2501], ["Zn", "1c", 0, 0, 0.5], ["O", "1e", 0, 0.5, 0], ["O", "1g", 0, 0.5, 0.5], ["O", "2s", 0.5, 0, 0.2447]], "relaxed_in": "r²SCAN", "starting_structure": "a calculated one from the Alexandria database"}, "ground_state": {"method": "r²SCAN", "program": "our DFT code", "energy_above_hull_meV_per_atom": 23, "magnetic_order": "none"}, "notes_on_the_results": {"notes": ["Aligned by the mean electrostatic potential, HSE06's valence-band top lies 0.97 eV below r²SCAN's, and its conduction-band bottom 0.17 eV above r²SCAN's, whose gap is 3.74 eV with the supercell's settings. Unless it is said below, a deep level stays put while those edges move, so its depth changes by that edge's shift.", "No positive state was found to be stable in the gap (though the crossing (+1/0) lies only 0.20 eV inside the valence band).", "At a charge of −2, it has 2 Zn at 1.84 Å and 2 Mg at 1.86 Å. At a charge of −1, with one unpaired electron and 88% of the atoms' spin on two O, it has 1 Zn at 1.84 Å, 2 Mg at 1.88 Å and 1 O at 1.91 Å, and one O atom has moved 0.9 Å away from it. At a charge of 0, it has 1 O at 1.44 Å, and one O atom has moved 0.7 Å away from it.", "These energies put the crystal 23 meV per atom above its competing phases of other formulas, which is within the functional's error, so it is taken as level with them, which narrows the chemical potentials' range or fixes them. From its element at 0 K, whatever else that would form, it costs 1.10 eV less.", "At a charge of −1 the defect can capture a hole from the valence-band top, which frees 3.93 eV. The atoms then rearrange, by 14.5 amu^½ Å in mass-weighted distance, and give 2.46 eV to phonons, so the emission peaks at 1.47 eV. Of that relaxation, 0.41 eV is the correction for the cell's size, mostly for the ions' polarisation beyond it. The motion and its forces are only those within the cell. An atom moves by 1.5 Å or more, so that distance is too long if a like site lies nearer. By the forces that set off that motion, the phonons' mean energy is 52 meV, and so the Huang–Rhys factor is 47. That makes the band 0.84 eV wide at half its height in the cold, and 0.96 eV at 300 K. The two states' parabolas cross 0.22 eV up, which is the classical barrier to capture without light. Any error in HSE06's gap passes into these energies. One pair of parabolas doesn't describe so long a move, so the phonons' energy, the Huang–Rhys factor and the barrier can't be trusted. The hole is taken from its band's edge, though by this method it first traps itself in this crystal, by 0.35 eV, which would lower the zero-phonon line by as much. In our tests in GaN, this method's emission peaks were 0.15 to 0.9 eV too low.", "At a charge of +2 and +1, where it isn't stable, the last carriers may be the band's own, which only so small a cell holds near the defect. The charge −1 is stable by only 0.01 eV, which is within this method's error, so it may not be stable at all. Each charge's spin was chosen at a k-point that splits degenerate levels, and in PBEsol unless another came close there, so a higher one may be the true one. Only its likeliest places were calculated, so a lower one may have been missed. Only the nearest neighbours are listed, so longer bonds may be left out. HSE06 often makes so wide a gap too narrow, by a few tenths of an eV or, in the widest, by over 2 eV, so levels may lie further from one edge or both than is given, and one just inside the true gap may be missed. The edges' error also passes into the formation energies of charged states, and of those with a shallow or localised carrier.", "Another form of this crystal is 1 meV per atom lower, so this one may be unstable to a distortion that this supercell can't hold."], "on_the_method": {"known_error": "This sort of defect wasn't checked systematically, but donors' levels deeper than 0.1 eV were 0.4 eV from measured ones on average, and anion vacancies' 0.6 eV; formation energies were 0.5 eV off for Schottky and Frenkel pairs, nearly all in halides, and a like calculation of neutral oxygen vacancies was 0.8 eV off."}}, "run_times": {"this_property": ["Our DFT code, r²SCAN single point (8 atoms, 120 k-points): 6 s on 4 vCPUs (AMD EPYC).", "Our DFT code, HSE06 single point with band energies (8 atoms, 108 k-points, bands at 4 k-points): 30 s on 16 vCPUs (AMD EPYC).", "Our DFT code, r²SCAN single point with band energies (8 atoms, 256 k-points, bands at 4 k-points): 6 s on 4 vCPUs (AMD EPYC).", "Our DFT code, r²SCAN DFPT Γ-point phonons, permittivity and Born charges with their ground state (8 atoms, 120 k-points, further k-points of its own for the field's response): 13 s on 16 vCPUs (AMD EPYC).", "pydefect, finite-size charge corrections, 21 runs: 2 to 3 s each on 4 vCPUs, summing to 47 s.", "Its runs, timed or not, include those on the perfect crystal, and any on an element, but not those behind its hull of competing phases."]}}